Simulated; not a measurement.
{"formula": "Pb4Zr3TiO12", "space_group": "I4mm", "property": "vacancy", "of": {"defect": "O vacancy", "site": ["O", "8d", 0.2405, 0, 0.8204], "charge": 0}, "method": {"name": "r²SCAN supercell, relaxed in a fixed cell", "program": "dft", "known_error": "In 25 pure metals the vacancy's energy was 0.3 eV from the measured one on average and up to 1.1 eV off, and O's in twelve oxides 0.8 eV and up to 1.9; no alloy or metallic compound was checked, and of magnetic compounds only two oxides, whose O vacancies were 0.3 and 0.9 eV too high."}, "notes": ["It is in a supercell of 80 atoms that repeats every 11.5 Å.", "In the compound the chemical potential of O is at most its element's, and wherever it is lower, the vacancy costs less by as much.", "Only the neutral defect was calculated, though in a crystal with a gap a charged one may cost less.", "An element's sites are numbered in the order in which the structure lists them.", "The values leave out spin–orbit coupling.", "The remaining notes are on the crystal's structure and ground state.", "The gap in r²SCAN is typically 20 to 30% too narrow, by our tests.", "With spin–orbit coupling a gap in r²SCAN is usually too narrow, so it needn't be nearer the real one than the gap without."], "caution": "Some of these results are doubtful; see the notes after them.", "values": {"formation_energy_with_its_atom_put_in_its_element_eV": 4.96, "the_same_with_no_atom_moved_eV": 5.56, "element_as": "O₂ molecules", "change_of_net_moment_muB": 0.0}, "structure": {"cell": {"a": 8.148, "c": 8.56}, "sites": [["Pb", "8c", 0.2385, 0.2385, 0], ["Zr", "2a", 0, 0, 0.2901], ["Zr", "4b", 0, 0.5, 0.2836], ["Ti", "2a", 0, 0, 0.774], ["O", "2a", 0, 0, 0.0598], ["O", "2a", 0, 0, 0.57], ["O", "4b", 0, 0.5, 0.0535], ["O", "8d", 0.2405, 0, 0.8204], ["O", "8d", 0.2511, 0, 0.3276]], "relaxed_in": "r²SCAN", "starting_structure": "an ordered model of a disordered alloy, made by putting other elements into a structure from the Materials Project or the Crystallography Open Database and relaxing it with the learned potential PET-OMat"}, "ground_state": {"method": "r²SCAN", "program": "dft", "energy_above_hull_meV_per_atom": 40, "magnetic_order": "none"}, "notes_on_the_results": {"notes": ["Another defect let the crystal relax to a form that is 3 meV per atom lower, so the crystal is unstable at 0 K, and these numbers are for the undistorted form.", "Of the sites that DFT relaxed, the cheapest is O4.", "Relaxing moves the nearest atoms: 1 Ti by 0.15 Å outwards; 1 Zr by 0.18 Å outwards. The distances that shorten by 0.4 Å or more, to under 3.6 Å, are 1 Pb–Pb from 3.89 to 3.25 Å, 2 O–Pb from 2.92 to 2.47 Å, 2 O–Pb from 3.41 to 2.80 Å, 4 O–Pb from 3.41 to 2.95 Å and 1 O–O from 4.07 to 3.32 Å.", "The crystal's gap in r²SCAN is 2.71 eV, and the vacancy leaves 2.0 electrons in it, about 1.5 eV above the valence band.", "The vacancy is set against the supercell relaxed without it, which lies 0.16 eV under the undistorted crystal. A learned potential (PET-OMat) gave DFT its first guesses, and found no other low minimum by pushing the atoms around this vacancy. From the undistorted crystal, DFT reached the same energy. Also relaxed: O1, 0.40 eV higher (its largest move is Zr's 0.47 Å and its highest filled level lies about 1.8 eV above the valence band); O5, 0.42 eV higher (its largest move is O's 0.31 Å and its highest filled level lies about 1.6 eV above the valence band); O2 from its first guess, 0.53 eV higher (its largest move is Ti's 0.66 Å, its shortest new contact is O–Ti at 1.82 Å and its highest filled level lies about 3.1 eV above the valence band); O3, 0.83 eV higher; O2 from the undistorted crystal, 0.87 eV higher.", "The remaining notes are on the crystal's structure and ground state.", "Another structure of this formula, one from the Materials Project in space group Pm, lies 9 meV per atom below the crystal."]}, "run_times": {"this_property": ["The learned potential PET-OMat, relaxations of a supercell with a vacancy (79 atoms, 5 defect positions): 2.7 min on 16 vCPUs (AMD EPYC).", "r²SCAN relaxation in a fixed cell, 11 runs (2×2×2 k-mesh): from 27 s (79 atoms, 7 steps) to 1.8 min (79 atoms, spin-polarised, 9 steps) on 16 vCPUs (AMD EPYC), summing to 11 min.", "r²SCAN single point, 23 runs: from 19 s (79 atoms, 2×2×2 k-mesh) to 53 s (79 atoms, 2×2×2 k-mesh, spin-polarised) on 16 vCPUs (AMD EPYC), summing to 14 min.", "r²SCAN single point, 4 runs: from 7 s (20 atoms, 32 k-points) to 58 s (79 atoms, 2×2×2 k-mesh) on 4 vCPUs (AMD EPYC), summing to 2.3 min.", "Together these used 7.8 vCPU-hours.", "Its runs, timed or not, include those on the perfect crystal, but not any shared ones behind its element's energy."]}}